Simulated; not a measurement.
{"formula": "HfZrNi10", "space_group": "Pmmm", "property": "electric field gradients and quadrupole couplings", "method": {"name": "r²SCAN", "program": "our DFT code", "known_error": "In our tests on 74 crystals, none a known magnet or with a U, 83 quadrupole couplings lay typically 10% from the measured ones, but small ones can be far off, and in four salts with nearly degenerate d orbitals Fe's Mössbauer splittings were mostly 1.6 to 3 times too large."}, "notes": ["The gradients are for atoms at rest. Vzz is the tensor's principal value of largest size. A coupling is the size of eQVzz/h, for the isotope's tabulated quadrupole moment Q (Stone, IAEA, INDC(NDS)-0833, 2021). A site's number counts its element's sites in the structure's order.", "Spin–orbit coupling is left out, which can move the gradients at and beside Hf. In our tests it moved some heavy elements' by next to nothing, and Bi's in Bi₂Se₃ by over half.", "The gradients are those of the magnetic state, whose order, uneven filling of the orbitals or slight distortion can give a site a gradient or an asymmetry that the structure's symmetry forbids. Where it makes a site's atoms differ, the largest is given. An NQR line leaves out the hyperfine field of that order, which would split it."], "caution": "Some of these results are doubtful; see the notes after them.", "structure": {"cell": {"a": 3.91, "b": 4.691, "c": 8.126}, "sites": [["Hf", "1a", 0, 0, 0], ["Zr", "1g", 0, 0.5, 0.5], ["Ni", "1d", 0.5, 0, 0.5], ["Ni", "1f", 0.5, 0.5, 0], ["Ni", "2q", 0, 0, 0.3323], ["Ni", "2r", 0, 0.5, 0.1657], ["Ni", "4v", 0.5, 0.2489, 0.2486]], "relaxed_in": "r²SCAN", "starting_structure": "a calculated one from the Alexandria database"}, "values": {"sites": {"Hf": {"Vzz_1e21_V_per_m2": 25.4, "asymmetry": 0.01, "Vzz_axis": "along a", "isotope": "177Hf", "quadrupole_coupling_size_MHz": 2070, "highest_NQR_line_MHz": 444}, "Zr": {"Vzz_1e21_V_per_m2": 9.74, "asymmetry": 0.0, "isotope": "91Zr", "quadrupole_coupling_size_MHz": 41.4, "highest_NQR_line_MHz": 12.4}, "Ni1": {"Vzz_1e21_V_per_m2": -2.19, "asymmetry": 0.45, "isotope": "61Ni", "quadrupole_coupling_size_MHz": 8.56, "highest_NQR_line_MHz": 4.42}, "Ni2": {"Vzz_1e21_V_per_m2": -1.75, "asymmetry": 0.42, "isotope": "61Ni", "quadrupole_coupling_size_MHz": 6.86, "highest_NQR_line_MHz": 3.53}, "Ni3": {"Vzz_1e21_V_per_m2": -0.3, "asymmetry": 0.75, "isotope": "61Ni", "quadrupole_coupling_size_MHz": 1.18, "highest_NQR_line_MHz": 0.644}, "Ni4": {"Vzz_1e21_V_per_m2": 0.45, "asymmetry": 0.77, "isotope": "61Ni", "quadrupole_coupling_size_MHz": 1.76, "highest_NQR_line_MHz": 0.965}, "Ni5": {"Vzz_1e21_V_per_m2": -1.96, "asymmetry": 0.44, "isotope": "61Ni", "quadrupole_coupling_size_MHz": 7.69, "highest_NQR_line_MHz": 3.97}}}, "ground_state": {"method": "r²SCAN", "program": "our DFT code", "energy_above_hull_meV_per_atom": 48, "magnetic_order": "ferromagnetic"}, "notes_on_the_results": {"notes": ["The gradient at Ni1, Ni2, Ni3, Ni4 and Ni5 is less sure than the known error says. In our repeats of gradients over 0.3 × 10²¹ V/m² that passed our other checks, our DFT code's and VASP's sizes differed by over a quarter at 17 of 48 sites of Ni and 12 of 44 of Ir, against 4% of all others.", "At Zr, Ni1, Ni2, Ni3, Ni4 and Ni5, a coarser mesh of k-points may change the gradient by up to a quarter, or by 0.04 × 10²¹ V/m² where it is small.", "The remaining notes are on the crystal's structure and ground state.", "DFT often gives a metal weak moments that the real one lacks, so this one's may not be real."]}, "run_times": {"this_property": ["Our DFT code, r²SCAN single point with electric field gradients, 2 runs (12 atoms, spin-polarised): 91 s (1,200 k-points) and 3.4 min (600 k-points) on 16 vCPUs."]}}